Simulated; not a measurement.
{"formula": "La5Co", "space_group": "C2/m", "property": "Bader charges", "method": {"name": "r²SCAN, with Bader's analysis of the density", "program": "our DFT code", "known_error": "In our tests on over 100 crystals, our DFT code's and VASP's mean charges of an element differed by 0.01 e in the median, and by about 0.3 e at most, in perchlorates, where our DFT code's match a calculation with all the electrons."}, "notes": ["Sites are numbered by element in the order of the structure's list, and are given only where an element's atoms differ by 0.05 e or more.", "A Bader charge is not an oxidation state: in a salt it's usually smaller, and in an alloy it also counts how the atoms share the space.", "Our own script averages the atoms' charges, and gives any maximum of the density on a bond between two like atoms of a non-metal or metalloid to those atoms.", "Electrons between the atoms, as in an electride, count as an atom's unless the density has a maximum there.", "The remaining notes are on the crystal's structure and ground state.", "r²SCAN puts the magnetic metals Cr, Fe and Co too low in energy beside many of their compounds, so one that has been made can seem unstable, most of all where that element is among its competing phases."], "caution": "The crystal's structure or ground state is in some doubt; see the notes after the results.", "structure": {"cell": {"a": 12.493, "b": 3.799, "c": 8.7, "beta": 108.18}, "sites": [["La", "2a", 0, 0, 0], ["La", "4i", 0.321, 0, 0.1863], ["La", "4i", 0.387, 0, 0.6056], ["Co", "2c", 0, 0, 0.5]], "relaxed_in": "r²SCAN", "starting_structure": "a calculated one from the Alexandria database"}, "values": {"mean_charges_e": {"La": 0.32, "Co": -1.62}, "charges_of_unlike_sites_e": {"La1": 0.11, "La2": 0.25, "La3": 0.51}, "mean_basin_volumes_Å3": {"La": 33.9, "Co": 26.8}}, "ground_state": {"method": "r²SCAN", "program": "our DFT code", "energy_above_hull_meV_per_atom": 92, "magnetic_order": "antiferromagnetic"}, "notes_on_the_results": {"notes": ["The remaining notes are on the crystal's structure and ground state.", "Only some starts reach its moments, and DFT often gives such a metal moments that the real one lacks, so this one's may not be real."]}, "run_times": {"this_property": ["Our DFT code, r²SCAN single point with Bader charges, 2 runs (12 atoms, 225 k-points, spin-polarised): 5.4 to 7.7 min each on 16 vCPUs (Intel Xeon)."]}}